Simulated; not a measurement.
{"formula": "KEuPSe4", "space_group": "P2_1/m", "property": "relaxed structure and ground state", "method": {"name": "optB88-vdW", "program": "VASP 6.6.1", "in_general": "The crystal is relaxed with density functional theory in VASP, a plane-wave PAW code, using optB88-vdW, a nonlocal van der Waals functional, with spin. DFT starts from a learned potential's guess (PET-MAD or PET-OMat) where that lies near the starting structure, and from the starting structure too where the guess goes far. A few collinear magnetic orders are tried wherever a moment survives, and the relaxation keeps the starting symmetry unless such an order lowers it. All this is at 0 K, for perfectly ordered crystals, without zero-point energy, spin–orbit coupling or a Hubbard U. VASP gives the energies, forces and stresses, and our own optimiser moves the atoms and the cell, with the stress corrected for the finite cutoff.", "caveats": ["The ground state's runs didn't search the filling of the open d or f shell, so a state of lower energy, perhaps with a gap, may have been missed."]}, "caution": "Some of these results are doubtful; see the notes after them.", "structure": {"cell": {"a": 6.864, "b": 6.919, "c": 8.941, "beta": 107.77}, "sites": [["K", "2e", 0.233, 0.25, 0.4327], ["Eu", "2e", 0.268, 0.25, 0.949], ["P", "2e", 0.7027, 0.25, 0.8058], ["Se", "2e", 0.8844, 0.25, 0.0633], ["Se", "2e", 0.9021, 0.25, 0.6486], ["Se", "4f", 0.491, 0.5073, 0.7613]], "relaxed_in": "optB88-vdW", "starting_structure": "a measured one from the Crystallography Open Database", "before_relaxation": {"space_group": "P2_1/m", "cell": {"a": 6.847, "b": 6.952, "c": 9.044, "beta": 107.68}, "sites": [["K", "2e", 0.2265, 0.25, 0.4305], ["Eu", "2e", 0.2713, 0.25, 0.9525], ["P", "2e", 0.6985, 0.25, 0.8037], ["Se", "2e", 0.8702, 0.25, 0.0529], ["Se", "2e", 0.9007, 0.25, 0.655], ["Se", "4f", 0.4951, 0.5018, 0.7558]]}}, "values": {"volume_Å3_per_atom": 28.89, "density_g_per_cm3": 4.42, "formation_energy_eV_per_atom": -1.016, "band_gap_eV": 0.0, "magnetic_order": "ferromagnetic", "net_spin_moment_μB_per_formula_unit": 6.92, "largest_atomic_spin_moment_μB": 6.75}, "measured": ["Measured at 173 K: a = 6.847 Å, b = 6.952 Å, c = 9.044 Å and β = 107.68° (Aitken et al., Inorganic Chemistry, 2000; COD 4320829). The relaxed volume is 1.4% smaller. In the measured cell, the relaxed fractional coordinates put every atom within 0.12 Å of its measured place."], "notes_on_the_results": {"notes": ["Relaxed KEuPSe₄: space group P2_1/m, 14 atoms in the primitive cell, 28.89 Å³ per atom, 4.42 g/cm³", "Neighbours: K has 8 Se at 3.38 to 3.60 Å. Eu has 8 Se (6 at 3.07 to 3.15 and 2 at 3.61 Å) [1 more Se at 4.04 Å]. P has 4 Se (1 at 2.24 and 3 at 2.26 Å). Se1 has 1 P at 2.26 Å, 3 Eu (1 at 3.10 and 2 at 3.61 Å) and 1 K at 3.44 Å. Se2 has 1 P at 2.24 Å, 1 Eu at 3.07 Å and 3 K (1 at 3.40 and 2 at 3.60 Å). Se3 has 1 P at 2.26 Å, 2 Eu at 3.11 and 3.15 Å and 2 K at 3.38 and 3.43 Å. The shortest Eu–P distance is 3.59 Å and K–P 3.87 Å.", "DFT ends in this structure both from the starting structure and from a learned potential's guess.", "Formation energy: −1.016 eV per atom, from bcc K (space group Im-3m), bcc Eu (space group Im-3m, antiferromagnetic in optB88-vdW), black P (space group Cmce; measured enthalpies usually start from red P or else from white P, which lies higher) and trigonal Se (space group P3_121).", "Magnetism: undecided, since the lowest states are too close to rank with confidence. One has opposed spins and no net moment, and the results here are for another, which is ferromagnetic, with a net moment of 6.92 μB per formula unit (μ₀M = 0.399 T). The pairs that Se bridges at over 140° are Eu–Se–Eu at 6.86 Å (148°) and 6.92 Å (147°). The moments within atomic spheres, whose radii are about 0.4 of each atom's shortest bond and so grow with it, are Eu 6.75 μB.", "No state is clearly lower than this one, of those found from ten collinear starts. On the structure relaxed from parallel spins, rougher runs with fewer k-points give the states these energies in meV per Eu, by the share of Eu–Eu pairs that are opposed: none at 4.60 Å, all at 5.33 Å, all at 6.86 Å, none at 6.92 Å and none at 8.48 Å, −1.5; half at 4.60 Å, half at 5.33 Å, none at 6.86 Å, all at 6.92 Å and half at 8.48 Å, −1.5; none at 4.60 Å, all at 5.33 Å, all at 6.86 Å, none at 6.92 Å and all at 8.48 Å, −1.3; half at 4.60 Å, half at 5.33 Å, all at 6.86 Å, all at 6.92 Å and half at 8.48 Å, −0.8; parallel, 0. With the full k-points, and relaxed only where that promised a gain, the best other state lies 0.4 meV per Eu lower. That is within these runs' error, and here parallel spins are shown. The list leaves out further states, from −0.3 up.", "Band gap (optB88-vdW): none, as the valence and conduction bands overlap, by at least 0.20 eV. The density of states at the Fermi level, averaged over about 0.1 eV, is 0.56 per eV per atom. Its spin polarisation is 72%, in favour of the majority spin. It isn't a half-metal: the minority spin has a gap of 1.22 eV, but the Fermi level lies 0.26 eV above it. But optB88-vdW puts europium's filled 4f states too high, which often closes a gap, and makes what is said of the two spins unreliable. The electrons here nearly fill whole bands, so the real crystal may well be a semiconductor."], "on_the_method": {"caveats": ["The density of states at the Fermi level, averaged over about 0.1 eV, is 0.56 per eV per atom. Its spin polarisation is 72%, in favour of the majority spin. It isn't a half-metal: the minority spin has a gap of 1.22 eV, but the Fermi level lies 0.26 eV above it. But optB88-vdW puts europium's filled 4f states too high, which often closes a gap, and makes what is said of the two spins unreliable."]}}, "run_times": {"this_calculation": ["VASP, optB88-vdW single point, 10 runs (14 atoms, spin-polarised): from 2.3 min (12 k-points, light settings) to 7.2 min (120 k-points) on 16 vCPUs, summing to 47 min.", "VASP, optB88-vdW single point, 9 runs (28 atoms, spin-polarised): from 5.7 min (30 k-points, light settings) to 16 min (60 k-points) on 32 vCPUs, summing to 90 min.", "The learned potential PET-OMat, finite-difference Hessian to precondition DFT's relaxation, 2 runs (14 atoms): 8 to 9 s each on 4 vCPUs (Intel Xeon).", "VASP, optB88-vdW relaxation, 2 runs (14 atoms, spin-polarised): 13 min (24 k-points, 5 steps) and 94 min (54 k-points, 11 steps) on 16 vCPUs (Intel Xeon).", "VASP, optB88-vdW single point with band energies (14 atoms, 120 k-points, bands at 157 k-points, spin-polarised): 22 min on 16 vCPUs (AMD EPYC).", "Together these used 95 vCPU-hours."]}}